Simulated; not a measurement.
{"film": "Mo", "face": "Mo(110)", "precursor": "MoCp(CO)2(NO)", "co_reactants": ["O2", "CH3OH"], "abbreviations": {"CpH": "cyclopentadiene, C5H6", "Cp": "cyclopentadienyl, C5H5"}, "about": "A calculated cycle of thermal atomic layer deposition (ALD), in growth on one face of the film itself, so it says nothing of nucleation on another material. Its values are calculated, and use a measurement only where they say so. The precursor and the process may never have been tried, and volatility wasn't calculated. * marks an adsorbed species, (g) a gas and (s) a solid. Formulas show which atoms are joined, and no multiple bonds.", "caveat": "In rev-vdW-DF2's tests of this slab with Cl, CO and an adatom, a finer k-mesh than the energies' moved an energy of adsorption by up to 0.03 eV (1.5%), a wider cell (where the site was the same) by 0.02 eV (0.8%), and more held layers by 0.02 eV (0.9%), where the percentages are of those energies' mean size. ", "series": ["Thermal ALD on Mo(110) with O2 and then CH3OH, in which the metal's precursor changes", "Thermal ALD on Mo(110) from MoCp(CO)2(NO), in which the co-reactant changes", "Thermal ALD from MoCp(CO)2(NO) and O2 and then CH3OH, in which the film or its face changes"], "conditions": "MoCp(CO)2(NO) at 10 Pa for 2 s, then O2 at 100 Pa for 10 s, then CH3OH at 100 Pa for 10 s, each followed by 5 s in vacuum.", "method": {"slab": "The slab was cut from the crystal at rev-vdW-DF2's lattice (a = 3.149 Å), and is 6.7 Å thick, with its lowest 50% of atoms held.", "dft": "Plane-wave PAW DFT in our DFT code. Each adsorbed fragment and each step was calculated alone on a slab about 11 to 14 Å wide. Learned potentials proposed poses and paths, and rev-vdW-DF2 gave the structures and the adsorbates' harmonic vibrations. r²SCAN+rVV10, optB88-vdW and RPBE are single points on those. optB88-vdW is close kin to rev-vdW-DF2, so their agreement shows little. RPBE has no dispersion, and can leave a molecule unbound on those structures, which acts as a false barrier to its landing, so its kinetics means little for bulky precursors.", "network": "The steps were listed by rule: the loss of each ligand, the scissions of small fragments, chosen transfers of H and of ligands, and the ways to volatile products. A step outside that list may be faster. A metal complex or silane that any of our cycles doses is taken only in the pose in which it lands, even where a step makes it on the face. Some have a form that is lower by 0.2 to about 2 eV, so such a step can be far too slow. A larger ligand breaks down only by the one or two routes that a rough search with the learned potential PET-MAD found easiest, and takes H in one order. That choice matters: for one Ru precursor, adding other cycles' carbon fragments cut the growth 7 to 600 times, and the precursor's own deposition thousands of times.", "rates": "Harmonic transition-state theory, on the adsorbates' own modes less a saddle's lowest, with those under 50 cm⁻¹ raised to that, and ideal gases with their full entropy. There's no tunnelling, and equivalent paths count once. Diffusion and a molecule's landing in its adsorbed state are assumed to have no barrier. An atom joins or leaves a solid, with no barrier, as a bare adatom. On a flat face a lone one usually lies well above the solid, so the last ligand may leave more easily at a real step or island. A metal atom can also do so with one of the face's O, as at a kink, and in a further run with one halogen. Either can give etching, which may or may not be real. Where DFT's layers of a compound film's own elements, or of Al or Zn, gather into islands, atoms also pass straight between those and the solids, which can speed etching as well as growth, though a step's values are a lone adatom's. Other atoms first have to leave theirs.", "simulation": "Our own mean-field rate equations, with 15 sites a nm² and nothing fitted to measurements, ran from the clean face for up to 100 cycles. Residues can go on building up for thousands, so even a growth that isn't marked as still changing may later fall, or stop. By-products never return, one with a metal, Si or B but no C or H leaves no faster than its vapour pressure in that functional allows (where it isn't also a reactant, and the calculated solids and 100 Pa of O2 can make it up; RPBE's is often many powers of ten above the others', and can give false etching), and the face keeps its structure. In a cycle, residues stay on top and block the face, and a solid that their chemical potentials favour is only noted. The precursor was also run by itself, on the steps that all its cycles on this face share, and once more with its metal's carbides, nitrides, oxides and phosphides free to grow and one atomic layer of the film within reach. Any carbon of its own can also become graphite, with no barrier, in a third such run, and in no other. In those three its own O, and its N except on a nitride, are crowded as its other fragments are. No other solid has a surface of its own, so the model can miss the growth of an oxide that ends a real window. The cycles ended sooner only where they repeated exactly, or were very slow to integrate. Any others are marked as still changing if their deposit varied by over 5% plus 0.005 atoms a nm² in the last 30, unless they swing. A swing's mean can depend on the time steps. Bare foreign adatoms that are under 1e-20 a site name no solid, unless the face also holds islands of them, or bare carbon chains.", "crowding": "A fragment's binding weakens as in DFT's layers of it, or of one with the same two or more atoms other than H, and steeply beyond the densest, which a small cell can make too sharp for a large ligand. Any other, and NH3, is raised by the layer's spreading pressure times its van der Waals footprint, and if it's volatile by at most its binding. Any attraction in DFT's layers is left out, unless single atoms gather into islands. A gas with a calculated vapour pressure counts as volatile above 1e-4 Pa, a sharp switch that can itself start or stop the growth. Only this cycle's own layers lend their curves, so another cycle on this face may crowd the same fragment differently. A molecule that may lie on top of the layer takes almost no room, so one that evaporates slowly can pile up past a layer. A metal complex's saddle is raised as its reactants are, and any other by the mean of its two sides. There are no hydrogen bonds between unlike species, so NH3 and H2O are hindered too much. In 5678 of our rev-vdW-DF2 calculations of a fragment or a saddle in a layer of another, made after this rule was chosen, the mean rise was 0.52 eV, and 0.80 eV by this rule, whose mean error was 0.50 eV (77% of the rises' mean size). 40% of those layers were of O, CO, Cl or F, and 75% on pure metals. A full layer can jam, since a step's products need their whole size in it, which can give a false lack of growth. Growth can be very sensitive to those sizes: making one residue 7% smaller cut one cycle's a hundredfold, and giving fragments that differ only in H their own sizes, in place of one, moved some onsets by over 200 K, in several functionals alike. The model also assumes that H crowds only H, that bare metal atoms crowd only each other, that a co-reactant's own O, N, halogen, Si, B, Al or Zn species crowd only each other (but for O beside a halide or oxide precursor), and that all the rest crowd each other. In DFT's layers those groups do crowd each other. The assumption stands in for a real layer's defects and for reactions on top of it, so the groups' amounts can add up to more than a real face holds. One further run has a single group. Where a layer was calculated in two cells, and its lone fragment binds more strongly in the wider one than in the narrower, that gain is left out, as is any smaller repulsion."}, "checks_against_measurements": ["This model missed our pass mark against published processes (70% of each outcome right, and temperatures within 50 K, better than guessing their median and 75% in order). So did an earlier version, whose cases guided its changes. It ran at its own doses, on flat faces, and is fitted to no case, but wasn't built blind to any. Growth counted, self-limited or not, at any temperature that the paper tried, unless one foreign solid stayed favoured. The figures are rev-vdW-DF2's. Its new cases are too few for a pass. Of 6 processes that grew the metal, it grew it in 3, but all of those are just old cases with one more dose. In 6 that grew an oxide or a nitride, it grew no metal, but nothing else either. For 7 precursors, its temperatures of decomposition were a mean 219 K from the published ones (42% of the absolute temperature; +162 K with its sign), or 120 K (23%; +40 K) if their carbon can become graphite, against 85 K for guessing their median. Many of the published ones are only upper bounds, and one is disputed. On the old cases, which are no test of the changes, it grew the metal in 19 of the 24 that did (RPBE in 4, and rev-vdW-DF2 in 2 if every adsorbate crowds every other), and wrongly in 3 of the 11 that didn't. It was off by 78 K (16%; +58 K) in 18 lowest reported temperatures of growth, against 47 K for guessing, and by 267 K (50%; +255 K) in 8 of decomposition, or 126 K (24%; +37 K) with graphite, against 86 K. Temperatures outside 50 to 650 °C count as those ends, and without graphite 9 of the 15 precursors didn't decompose below 650 °C. Most of the processes that grew the metal burn the ligands of Ru, Rh or Ir, and none confirms the model's growth from a chloride, or of a silicide or an aluminide.", "Against the tabulated enthalpies of 26 whole reactions of 12 precursors (halides, carbonyls and RuO₄), for each molecule of precursor, the mean absolute error was 1.57 eV (47% of the mean size) in rev-vdW-DF2, 1.59 (47%) in r²SCAN+rVV10, 1.94 (57%) in optB88-vdW and 1.76 (52%) in RPBE. Every one was too far uphill in every method, so the methods' spread doesn't show this error. VASP repeated three of them in all but RPBE, and was a further 0.05 to 0.36 eV uphill (2% to 13% of the error). In rev-vdW-DF2, 93 differences between them of over 0.3 eV (5.1 on average) were 15% off, and 95% had the right sign. So rev-vdW-DF2 missed our pass mark (0.5 eV and 15%). For 3 that burn two precursors' ligands, the mean absolute error was 5.53 eV (8.9% of the mean size) in rev-vdW-DF2, 4.46 (7.1%) in r²SCAN+rVV10, 5.67 (9.1%) in optB88-vdW and 4.88 (7.8%) in RPBE. So rev-vdW-DF2 missed our pass mark (the same).", "Against 15 barriers of small molecules on Ru, Rh, Ir and NiAl, derived from measurements (three are those of functionals that match molecular beams, one of them RPBE), the mean absolute error was 0.41 eV (46% of the mean size) in rev-vdW-DF2, 0.50 (55%) in r²SCAN+rVV10, 0.35 (39%) in optB88-vdW and 0.16 (18%) in RPBE. On average rev-vdW-DF2 put the 7 from the gas 0.56 eV (77%) too low, the 5 splittings on the surface 0.29 eV (31%) too low and the 3 recombinations 0.28 eV (22%) too high. In rev-vdW-DF2, 29 differences between them of over 0.2 eV (0.87 on average) were 58% off, and 86% had the right sign. So rev-vdW-DF2 missed our pass mark (0.2 eV and 25%, with differences under 50% off and 85% right in sign). RPBE met it. Trends between faces are barely tested. No measured case had a halogen, a precursor or a large ligand, or was on Mo or a silicide.", "Against 9 binding energies of H, O and small molecules on Ru, Rh and Ir, derived from measurements, the mean absolute error was 0.33 eV (29% of the mean size) in rev-vdW-DF2, 0.49 (43%) in r²SCAN+rVV10, 0.33 (29%) in optB88-vdW and 0.29 (25%) in RPBE. In rev-vdW-DF2, all of them were too strong. RPBE's error is mostly that of NH₃ and two alkanes, which it binds too weakly or not at all. In rev-vdW-DF2, 7 differences between them of over 0.2 eV (0.61 on average) were 25% off, and 100% had the right sign. So rev-vdW-DF2 missed our pass mark (0.2 eV and 25%, with differences under 50% off and 85% right in sign). Trends between faces are barely tested. No measured case had a halogen, a precursor or a large ligand, or was on Mo or a compound."], "this_network": {"fragments": 101, "steps": {"with a saddle": 165, "with no saddle on their lowest proposed path": 4, "with an estimated top": 10}, "layers": 18}, "how_steps_are_given": "Each functional's list is the reaction energy and the barrier (electronic, in eV), and log10 of the rate constant per second at 200, 300 and 400 °C. All are for the bare face, and count from reactants that lie apart, so crowding changes them. A rate is the constant times each reactant's coverage, and a landing's is for one site at its dose's pressure. The bonds and the prefactor are rev-vdW-DF2's, and the prefactor goes with the electronic barrier at 300 °C. The lists of fastest steps rank only scissions, chosen transfers and desorption, and not additions or most other reverse steps, which may be faster.", "cycle": {"simulation": "rev-vdW-DF2's at 375 °C", "outcome": "self-limited growth", "its last cycle's balance for each Mo atom, to two figures, without traces but with side reactions, which an endless supply of gas can make huge": "MoCp(CO)2(NO)(g) + 2300 CH3OH(g) + 20 O2(g) → Mo(s) + 37 CO2(g) + 2200 CO(g) + 4500 H2(g) + 0.5 N2(g)", "route": "One closed route along that cycle's net flows, for one unit of Mo. Others run beside it, so its net reaction needn't be the balance. On balance this route takes up no CH3OH.", "net": {"reaction": "MoCp(CO)2(NO)(g) + 5 O2(g) → Mo(s) + 6 CO2(g) + CO(g) + 5/2 H2(g) + 1/2 N2(g)", "electronic energy, and free energy at 200, 300 and 400 °C with each gas at 1 bar, in eV": {"rev-vdW-DF2": [-20.53, -23.14, -23.6, -24.07], "r²SCAN+rVV10": [-20.27, -22.87, -23.33, -23.8], "optB88-vdW": [-20.63, -23.24, -23.7, -24.17], "RPBE": [-20.46, -23.07, -23.53, -24.0]}, "agreement": "The functionals agree on the sign at 300 °C, where they differ by up to 0.37 eV, or 2% of its mean size.", "by_other_methods": {"about": "Enthalpy at 298 K, partly from measurement. The gases and the solid's free atoms are in each method, in Gaussians, with rev-vdW-DF2's vibrations. The atoms condense by their elements' measured enthalpies of sublimation (CRC Handbook, 2000), and a compound forms from its elements in rev-vdW-DF2. It has no spin–orbit coupling, whose lowering of a heavy atom would put deposition further downhill. No rate or simulation uses it. Against the tabulated enthalpies of 12 reductions of gaseous halides and oxides by H₂, the mean absolute error was 0.46 eV (20% of the mean size) in ωB97M-V, 0.55 (23%) in ωB97M(2) and 0.35 (15%) in CCSD(T). So ωB97M-V missed our pass mark (0.5 eV and 15%). On the 26 reactions by which the slabs' methods were checked, the mean absolute error was 0.72 eV (21% of the mean size) in ωB97M-V, 0.85 (25%) in ωB97M(2) and 0.32 (9.4%) in CCSD(T). On the 3 that burn ligands, the mean absolute error was 1.68 eV (2.7% of the mean size) in ωB97M-V, 1.68 (2.7%) in ωB97M(2) and 0.32 (2.1%) in CCSD(T) (on the 1 that gave a value). No scored case had Rh or Ir.", "enthalpy_at_25_°C_eV": {"CCSD(T)": -23.22, "ωB97M-V": -23.53, "ωB97M(2)": -22.65}}}, "doses": [{"dose": "MoCp(CO)2(NO)", "sum": "MoCp(CO)2(NO)(g) + N* → MoCpN(CO)* + CO(g) + 1/2 N2(g) + O*", "steps": [{"step": "MoCp(CO)2(NO)(g) → MoCp(CO)2(NO)*", "rev-vdW-DF2": [-6.14, 0.0, 3.7, 3.7, 3.6], "r²SCAN+rVV10": [-6.77, 0.0, 3.7, 3.7, 3.6], "optB88-vdW": [-5.96, 0.0, 3.7, 3.7, 3.6], "RPBE": [-3.51, 0.0, 3.7, 3.7, 3.6]}, {"step": "MoCp(CO)2(NO)* → MoCpN(CO)2* + O*, with no saddle by assumption", "note": "Many starts of MoCp(CO)2(NO)* fell apart as they relaxed on the learned potential PET-MAD, so the simulation lets it split and rejoin with no saddle, beside any path that has one. DFT didn't test that.", "reaction_energy_eV": {"rev-vdW-DF2": -3.84, "r²SCAN+rVV10": -4.08, "optB88-vdW": -3.86, "RPBE": -3.71}}, {"step": "MoCpN(CO)2* → MoCpN(CO)* + CO*", "rev-vdW-DF2": [0.58, 1.05, 2.3, 4.2, 5.6], "r²SCAN+rVV10": [0.51, 1.08, 2.0, 4.0, 5.4], "optB88-vdW": [0.52, 1.01, 2.7, 4.6, 5.9], "RPBE": [0.33, 0.98, 3.0, 4.9, 6.1], "bonds_at_the_saddle": "Mo–C 2.70 Å", "log10_prefactor": 13.5}, {"step": "CO* → CO(g)", "rev-vdW-DF2": [1.97, 1.97, -4.7, -1.1, 1.4], "r²SCAN+rVV10": [2.17, 2.17, -6.7, -2.8, -0.1], "optB88-vdW": [1.91, 1.91, -4.0, -0.5, 1.8], "RPBE": [1.45, 1.45, 0.9, 3.5, 5.3], "log10_prefactor": 16.2}, {"step": "2 N* → N2*", "times": "1/2", "rev-vdW-DF2": [1.97, 2.59, -13.7, -8.9, -5.6], "r²SCAN+rVV10": [2.1, 2.78, -15.8, -10.7, -7.0], "optB88-vdW": [2.07, 2.63, -14.1, -9.3, -5.8], "RPBE": [2.01, 2.6, -13.8, -9.0, -5.6], "bonds_at_the_saddle": "N–N 1.82 Å", "log10_prefactor": 13.8}, {"step": "N2* → N2(g)", "times": "1/2", "rev-vdW-DF2": [1.61, 1.61, -0.6, 2.4, 4.4], "r²SCAN+rVV10": [1.8, 1.8, -2.6, 0.7, 3.0], "optB88-vdW": [1.5, 1.5, 0.6, 3.3, 5.2], "RPBE": [0.78, 0.78, 8.3, 9.7, 10.6], "log10_prefactor": 16.5}]}, {"dose": "O2", "sum": "MoCpN(CO)* + 5 O2(g) + O* → Mo(s) + 6 CO2(g) + 5/2 H2(g) + N*", "steps": [{"step": "MoCpN(CO)* → MoCpN* + CO*", "rev-vdW-DF2": [0.7, 0.82, 4.5, 6.0, 7.1], "r²SCAN+rVV10": [0.72, 0.92, 3.4, 5.2, 6.4], "optB88-vdW": [0.74, 0.75, 5.2, 6.7, 7.7], "RPBE": [0.97, 0.97, 4.1, 5.8, 7.0], "bonds_at_the_saddle": "Mo–C 2.83 Å", "log10_prefactor": 13.2}, {"step": "MoCpN* → MoN* + (Cp)*", "rev-vdW-DF2": [0.29, 0.82, 3.9, 5.4, 6.5], "r²SCAN+rVV10": [0.32, 0.87, 3.4, 5.0, 6.2], "optB88-vdW": [0.32, 0.86, 3.5, 5.1, 6.3], "RPBE": [0.32, 0.91, 2.9, 4.6, 5.9], "bonds_at_the_saddle": "Mo–C 3.71 Å", "log10_prefactor": 12.6}, {"step": "(Cp)* → CHCHCHCHCH*", "rev-vdW-DF2": [-0.53, 0.63, 6.7, 7.8, 8.6], "r²SCAN+rVV10": [-0.61, 0.65, 6.6, 7.7, 8.5], "optB88-vdW": [-0.52, 0.66, 6.4, 7.6, 8.4], "RPBE": [-0.46, 0.69, 6.2, 7.4, 8.2], "bonds_at_the_saddle": "C–C 2.00 Å", "log10_prefactor": 13.4}, {"step": "CHCHCHCHCH* → CHCHCCHCH* + H*", "rev-vdW-DF2": [-0.44, 0.43, 10.5, 11.0, 11.4], "r²SCAN+rVV10": [-0.53, 0.4, 10.7, 11.2, 11.6], "optB88-vdW": [-0.42, 0.48, 9.9, 10.5, 11.0], "RPBE": [-0.38, 0.49, 9.8, 10.5, 10.9], "bonds_at_the_saddle": "C–H 1.54 Å", "log10_prefactor": 14.8}, {"step": "CHCHCCHCH* → CHCHCCH* + CH*", "rev-vdW-DF2": [-0.7, 0.56, 7.8, 8.7, 9.4], "r²SCAN+rVV10": [-0.83, 0.51, 8.3, 9.2, 9.8], "optB88-vdW": [-0.64, 0.67, 6.5, 7.7, 8.6], "RPBE": [-0.72, 0.61, 7.2, 8.2, 9.0], "bonds_at_the_saddle": "C–C 1.90 Å", "log10_prefactor": 13.6}, {"step": "CHCHCCH* → C2H2* + CHC*", "rev-vdW-DF2": [-0.95, 0.41, 8.9, 9.6, 10.1], "r²SCAN+rVV10": [-1.09, 0.4, 9.0, 9.7, 10.2], "optB88-vdW": [-0.95, 0.46, 8.4, 9.2, 9.8], "RPBE": [-0.97, 0.46, 8.4, 9.2, 9.8], "bonds_at_the_saddle": "C–C 1.85 Å", "log10_prefactor": 13.2}, {"step": "O2(g) → O2*", "times": "5", "rev-vdW-DF2": [-1.65, 0.0, 5.2, 5.1, 5.1], "r²SCAN+rVV10": [-1.42, 0.0, 5.2, 5.1, 5.1], "optB88-vdW": [-1.7, 0.0, 5.2, 5.1, 5.1], "RPBE": [-1.24, 0.0, 5.2, 5.1, 5.1]}, {"step": "C2H2* → CHC* + H*", "rev-vdW-DF2": [-0.03, 1.07, 3.5, 5.3, 6.5], "r²SCAN+rVV10": [-0.08, 1.12, 3.0, 4.8, 6.1], "optB88-vdW": [-0.01, 1.1, 3.2, 5.0, 6.3], "RPBE": [0.01, 1.12, 3.0, 4.9, 6.2], "bonds_at_the_saddle": "C–H 1.69 Å", "log10_prefactor": 14.7}, {"step": "CHC* → C2* + H*", "times": "2", "rev-vdW-DF2": [-0.15, 1.0, 3.8, 5.5, 6.6], "r²SCAN+rVV10": [-0.21, 1.02, 3.6, 5.3, 6.5], "optB88-vdW": [-0.14, 1.05, 3.3, 5.1, 6.3], "RPBE": [-0.1, 1.05, 3.3, 5.0, 6.3], "bonds_at_the_saddle": "C–H 1.39 Å", "log10_prefactor": 14.3}, {"step": "MoN* → Mo* + N*", "rev-vdW-DF2": [0.04, 0.52, 7.6, 8.5, 9.2], "r²SCAN+rVV10": [0.01, 0.5, 7.8, 8.7, 9.4], "optB88-vdW": [0.0, 0.49, 7.9, 8.8, 9.4], "RPBE": [-0.03, 0.49, 7.9, 8.8, 9.4], "bonds_at_the_saddle": "Mo–N 2.98 Å", "log10_prefactor": 13.1}, {"step": "O2* → 2 O*, with no saddle by assumption", "times": "5", "note": "Many starts of O2* fell apart as they relaxed on the learned potential PET-MAD, so the simulation lets it split and rejoin with no saddle, beside any path that has one. DFT didn't test that.", "reaction_energy_eV": {"rev-vdW-DF2": -6.85, "r²SCAN+rVV10": -7.38, "optB88-vdW": -6.89, "RPBE": -6.29}}, {"step": "C2* + O* → CCO*", "times": "2", "rev-vdW-DF2": [2.17, 2.7, -15.2, -10.2, -6.7], "r²SCAN+rVV10": [2.36, 2.87, -17.0, -11.7, -8.0], "optB88-vdW": [2.22, 2.74, -15.7, -10.6, -7.0], "RPBE": [1.98, 2.7, -15.2, -10.2, -6.7], "bonds_at_the_saddle": "C–O 1.58 Å", "log10_prefactor": 13.5}, {"step": "CCO* → CO* + C*", "times": "2", "rev-vdW-DF2": [-0.3, 0.84, 4.9, 6.4, 7.5], "r²SCAN+rVV10": [-0.37, 0.89, 4.4, 6.1, 7.2], "optB88-vdW": [-0.3, 0.79, 5.4, 6.9, 7.9], "RPBE": [-0.23, 0.64, 7.0, 8.2, 9.1], "bonds_at_the_saddle": "C–C 1.78 Å", "log10_prefactor": 13.9}, {"step": "CH* + O* → HCO*", "rev-vdW-DF2": [1.84, 2.14, -9.7, -5.7, -2.9], "r²SCAN+rVV10": [2.01, 2.3, -11.4, -7.1, -4.1], "optB88-vdW": [1.86, 2.13, -9.7, -5.7, -2.9], "RPBE": [1.83, 2.15, -9.9, -5.8, -3.0], "bonds_at_the_saddle": "C–O 1.76 Å", "log10_prefactor": 13.1}, {"step": "HCO* → CO* + H*", "rev-vdW-DF2": [-0.12, 0.67, 7.5, 8.6, 9.4], "r²SCAN+rVV10": [-0.16, 0.69, 7.3, 8.4, 9.2], "optB88-vdW": [-0.1, 0.7, 7.2, 8.3, 9.2], "RPBE": [-0.27, 0.53, 9.0, 9.8, 10.4], "bonds_at_the_saddle": "C–H 1.42 Å", "log10_prefactor": 14.5}, {"step": "C* + O* → CO*", "times": "2", "rev-vdW-DF2": [1.73, 2.56, -13.8, -9.0, -5.7], "r²SCAN+rVV10": [1.88, 2.79, -16.1, -11.0, -7.4], "optB88-vdW": [1.71, 2.54, -13.5, -8.8, -5.5], "RPBE": [1.4, 2.42, -12.3, -7.8, -4.7], "bonds_at_the_saddle": "C–O 1.88 Å", "log10_prefactor": 13.5}, {"step": "CO* + O* → CO2*", "times": "6", "rev-vdW-DF2": [1.47, 1.74, -5.9, -2.7, -0.4], "r²SCAN+rVV10": [1.56, 1.86, -7.2, -3.8, -1.3], "optB88-vdW": [1.51, 1.76, -6.1, -2.8, -0.5], "RPBE": [1.58, 1.77, -6.2, -2.9, -0.6], "bonds_at_the_saddle": "C–O 1.66 Å", "log10_prefactor": 12.6}, {"step": "CO2* → CO2(g)", "times": "6", "rev-vdW-DF2": [1.55, 1.55, 0.1, 3.0, 5.0], "r²SCAN+rVV10": [1.77, 1.77, -2.2, 1.0, 3.3], "optB88-vdW": [1.54, 1.54, 0.2, 3.1, 5.1], "RPBE": [0.58, 0.58, 10.5, 11.6, 12.3], "log10_prefactor": 16.7}, {"step": "2 H* → H2*, with no saddle by assumption", "times": "5/2", "note": "Many starts of H2* fell apart as they relaxed on the learned potential PET-MAD, so the simulation lets it split and rejoin with no saddle, beside any path that has one. DFT didn't test that.", "reaction_energy_eV": {"rev-vdW-DF2": 1.01, "r²SCAN+rVV10": 1.13, "optB88-vdW": 0.99, "RPBE": 0.95}}, {"step": "H2* → H2(g)", "times": "5/2", "rev-vdW-DF2": [0.4, 0.4, 10.5, 11.1, 11.6], "r²SCAN+rVV10": [0.49, 0.49, 9.5, 10.3, 10.9], "optB88-vdW": [0.35, 0.35, 11.0, 11.6, 11.9], "RPBE": [0.21, 0.21, 12.6, 12.8, 13.0], "log10_prefactor": 14.7}, {"step": "Mo* → Mo(s)", "reaction_energy_eV": {"rev-vdW-DF2": -1.12, "r²SCAN+rVV10": -1.18, "optB88-vdW": -1.03, "RPBE": -0.99}}]}]}, "competing_reactions": {"fastest_steps_of_each_reactant_and_ligand": {"MoCp(CO)2(NO)*": [{"step": "MoCp(CO)2(NO)* → MoCpN(CO)2* + O*, with no saddle by assumption", "values": "as above"}, {"step": "MoCp(CO)2(NO)* → MoCp(CO)(NO)* + CO*", "rev-vdW-DF2": [-0.04, 0.55, 7.5, 8.5, 9.2], "r²SCAN+rVV10": [-0.13, 0.54, 7.6, 8.6, 9.3], "optB88-vdW": [-0.08, 0.53, 7.6, 8.6, 9.3], "RPBE": [-0.17, 0.59, 7.0, 8.1, 8.9], "bonds_at_the_saddle": "Mo–C 2.58 Å", "log10_prefactor": 13.3}, {"step": "MoCp(CO)2(NO)* → MoCp(CO)2* + NO*", "rev-vdW-DF2": [-0.37, 0.52, 7.4, 8.3, 9.0], "r²SCAN+rVV10": [-0.49, 0.51, 7.4, 8.4, 9.0], "optB88-vdW": [-0.37, 0.53, 7.2, 8.2, 8.9], "RPBE": [-0.38, 0.55, 7.0, 8.0, 8.7], "bonds_at_the_saddle": "Mo–O 2.92 Å", "log10_prefactor": 12.8}, {"step": "MoCp(CO)2(NO)* → MoCp(CO)2(NO)(g)", "rev-vdW-DF2": [6.14, 6.14, -44.8, -33.3, -25.3], "r²SCAN+rVV10": [6.77, 6.77, -51.5, -38.9, -30.0], "optB88-vdW": [5.96, 5.96, -42.8, -31.7, -23.9], "RPBE": [3.51, 3.51, -16.7, -10.2, -5.6], "log10_prefactor": 20.7}], "O2*": [{"step": "O2* → 2 O*", "rev-vdW-DF2": [-6.85, 0.08, 11.6, 11.7, 11.8], "r²SCAN+rVV10": [-7.38, 0.05, 11.9, 12.0, 12.1], "optB88-vdW": [-6.89, 0.08, 11.6, 11.8, 11.9], "RPBE": [-6.29, 0.14, 11.0, 11.2, 11.4], "bonds_at_the_saddle": "O–O 1.30 Å", "log10_prefactor": 12.4}, {"step": "O2* → O2(g)", "rev-vdW-DF2": [1.65, 1.65, -1.2, 1.7, 3.7], "r²SCAN+rVV10": [1.42, 1.42, 1.2, 3.7, 5.4], "optB88-vdW": [1.7, 1.7, -1.8, 1.2, 3.3], "RPBE": [1.24, 1.24, 3.1, 5.3, 6.8], "log10_prefactor": 16.2}], "CH3OH*": [{"step": "CH3OH* → CH3O* + H*", "rev-vdW-DF2": [-1.57, 0.25, 11.6, 11.7, 11.9], "r²SCAN+rVV10": [-1.69, 0.25, 11.5, 11.7, 11.8], "optB88-vdW": [-1.58, 0.28, 11.2, 11.4, 11.6], "RPBE": [-1.29, 0.41, 9.8, 10.3, 10.6], "bonds_at_the_saddle": "O–H 1.18 Å", "log10_prefactor": 13.9}, {"step": "CH3OH* → CH3OH(g)", "rev-vdW-DF2": [0.84, 0.84, 7.7, 9.1, 10.0], "r²SCAN+rVV10": [0.96, 0.96, 6.4, 8.0, 9.1], "optB88-vdW": [0.87, 0.87, 7.4, 8.8, 9.8], "RPBE": [0.27, 0.27, 13.0, 13.1, 13.1], "log10_prefactor": 16.5}, {"step": "CH3OH* → CH2OH* + H*", "rev-vdW-DF2": [-0.56, 0.69, 6.2, 7.2, 7.9], "r²SCAN+rVV10": [-0.66, 0.72, 6.0, 7.0, 7.7], "optB88-vdW": [-0.47, 0.78, 5.3, 6.4, 7.3], "RPBE": [-0.26, 0.91, 3.9, 5.3, 6.3], "bonds_at_the_saddle": "C–H 1.48 Å", "log10_prefactor": 13.3}], "(Cp)*": [{"step": "(Cp)* → CHCHCHCHCH*", "values": "as above"}, {"step": "(Cp)* → cyclo[CCHCHCHCH]* + H*", "rev-vdW-DF2": [-0.31, 0.75, 6.2, 7.3, 8.2], "r²SCAN+rVV10": [-0.41, 0.75, 6.2, 7.4, 8.2], "optB88-vdW": [-0.29, 0.8, 5.7, 6.9, 7.8], "RPBE": [-0.27, 0.78, 5.9, 7.1, 8.0], "bonds_at_the_saddle": "C–H 1.51 Å", "log10_prefactor": 14.0}, {"step": "(Cp)* + O* → cyclo[CCHCHCHCH]* + OH*", "rev-vdW-DF2": [0.81, 1.51, -2.2, 0.4, 2.3], "r²SCAN+rVV10": [0.76, 1.51, -2.2, 0.4, 2.3], "optB88-vdW": [0.82, 1.55, -2.6, 0.1, 2.0], "RPBE": [0.83, 1.5, -2.1, 0.5, 2.4], "bonds_at_the_saddle": "C–H 1.58 Å, H–O 1.16 Å", "log10_prefactor": 13.7}], "CO*": [{"step": "CO* → C* + O*", "rev-vdW-DF2": [-1.73, 0.83, 3.9, 5.4, 6.4], "r²SCAN+rVV10": [-1.88, 0.9, 3.1, 4.7, 5.8], "optB88-vdW": [-1.71, 0.82, 4.0, 5.4, 6.4], "RPBE": [-1.4, 1.03, 1.8, 3.6, 4.9], "bonds_at_the_saddle": "C–O 1.88 Å", "log10_prefactor": 12.7}, {"step": "CO* → CO(g)", "values": "as above"}], "NO*": [{"step": "NO* → N* + O*", "note": "Its lowest proposed path had no saddle. Any further barrier is the height of a pose on that path over the lowest one.", "rev-vdW-DF2": [-3.16, 0.0, 13.0, 13.1, 13.1], "r²SCAN+rVV10": [-3.37, 0.0, 13.0, 13.1, 13.1], "optB88-vdW": [-3.22, 0.0, 13.0, 13.1, 13.1], "RPBE": [-3.12, 0.0, 13.0, 13.1, 13.1], "log10_prefactor": 13.1}, {"step": "NO* → NO(g)", "rev-vdW-DF2": [3.82, 3.82, -23.5, -16.5, -11.5], "r²SCAN+rVV10": [3.96, 3.96, -24.9, -17.7, -12.6], "optB88-vdW": [3.8, 3.8, -23.2, -16.2, -11.4], "RPBE": [2.97, 2.97, -14.3, -8.9, -5.1], "log10_prefactor": 17.2}]}, "the_precursor_alone": {"about": "One dose and purge of the precursor on the clean face at 400 °C, in rev-vdW-DF2's simulation.", "gases_given_off_less_taken_up_per_nm2": {"MoCp(CO)2(NO)(g)": -2.1, "CO(g)": 1.9, "H2(g)": 0.34, "N2(g)": 0.014, "HCN(g)": 0.0063}, "left_on_each_nm2": {"O*": 2.4, "MoCpN(CO)*": 1.9, "C2*": 0.4, "C*": 0.21, "N*": 0.11}, "one_of_its_routes": "MoCp(CO)2(NO)(g) → MoCpN(CO)* + CO(g) + O*", "steps": [{"step": "MoCp(CO)2(NO)(g) → MoCp(CO)2(NO)*", "values": "as above"}, {"step": "MoCp(CO)2(NO)* → MoCpN(CO)2* + O*, with no saddle by assumption", "values": "as above"}, {"step": "MoCpN(CO)2* → MoCpN(CO)* + CO*", "values": "as above"}, {"step": "CO* → CO(g)", "values": "as above"}]}, "by_thermodynamics": {"about": "Each reactant's most favourable overall reaction by itself or with the film, whatever its rate, among the calculated solids and this network's gases, by rev-vdW-DF2's free energy at 300 °C.", "MoCp(CO)2(NO)": {"reaction": "33/2 Mo(s) + MoCp(CO)2(NO)(g) → 7 Mo2C(s) + Mo2N(s) + 3/2 MoO2(s) + 5/2 H2(g)", "electronic energy, and free energy at 200, 300 and 400 °C with each gas at 1 bar, in eV": {"rev-vdW-DF2": [-10.91, -11.78, -11.79, -11.84], "r²SCAN+rVV10": [-10.81, -11.68, -11.7, -11.74], "optB88-vdW": [-10.86, -11.73, -11.75, -11.79], "RPBE": [-6.62, -7.49, -7.5, -7.54]}, "agreement": "The functionals agree on the sign at 300 °C, where they differ by up to 4.29 eV, or 40% of its mean size."}, "O2": {"reaction": "Mo(s) + O2(g) → MoO2(s)", "electronic energy, and free energy at 200, 300 and 400 °C with each gas at 1 bar, in eV": {"rev-vdW-DF2": [-6.27, -5.32, -5.13, -4.94], "r²SCAN+rVV10": [-6.48, -5.53, -5.34, -5.15], "optB88-vdW": [-6.56, -5.61, -5.42, -5.23], "RPBE": [-5.19, -4.23, -4.04, -3.86]}, "agreement": "The functionals agree on the sign at 300 °C, where they differ by up to 1.38 eV, or 28% of its mean size."}, "CH3OH": {"reaction": "5/2 Mo(s) + CH3OH(g) → Mo2C(s) + 1/2 MoO2(s) + 2 H2(g)", "electronic energy, and free energy at 200, 300 and 400 °C with each gas at 1 bar, in eV": {"rev-vdW-DF2": [-1.41, -2.13, -2.19, -2.26], "r²SCAN+rVV10": [-1.32, -2.03, -2.09, -2.16], "optB88-vdW": [-1.53, -2.25, -2.31, -2.38], "RPBE": [-0.63, -1.35, -1.41, -1.48]}, "agreement": "The functionals agree on the sign at 300 °C, where they differ by up to 0.90 eV, or 45% of its mean size."}}, "decomposition_in_the_gas": {"method": "Single points in Gaussian bases in our DFT code, on PBE0-D3(BJ) structures, for the single steps that a search with the learned potential OrbMol-v2 found likeliest. Saddles have transition-state theory's rates, and bonds that break without one a ceiling, from rejoining at every collision. The rates are for 10 Pa of the vapour in 100 Pa of N2, and are forward ones alone, so less is lost where the products rejoin. Surfaces, chains and routes of several steps aren't counted, and can be far faster. Against 5 measured rates of silanes' and aluminium alkyls' eliminations at high pressure, the rates were off by a mean factor of 18.1 in ωB97M-V, 19.8 in PBE0-D3(BJ) and 86.0 in r²SCAN-D4. As free-energy barriers, in ωB97M-V, 8 differences between them of over 0.2 eV (0.68 on average) were 29% off, and 100% had the right sign. So ωB97M-V missed our pass mark (tenfold, with differences under 50% off and 85% right in sign). No transition metal's rate was checked, nor the slowing at low pressure. These rates aren't in the simulation.", "MoCp(CO)2(NO)": {"fastest_at_400_°C": "MoCp(CO)2(NO) → MoCp(CO)(NO) + CO", "log10 of a ceiling on the calculated channels' forward rate per second at 200, 300 and 400 °C": {"ωB97M-V": [-3.8, 0.0, 2.7], "PBE0-D3(BJ)": [-7.1, -2.7, 0.4], "r²SCAN-D4": [-8.1, -3.5, -0.3], "ωB97M(2)": [-5.1, -1.0, 1.8], "CCSD(T)": [-4.5, -0.5, 2.2]}}, "O2": {"fastest_at_400_°C": "O2 → 2 O", "log10 of a ceiling on the calculated channels' forward rate per second at 200, 300 and 400 °C": {"ωB97M-V": [-48.3, -38.7, -32.0], "PBE0-D3(BJ)": [-49.1, -39.4, -32.5], "r²SCAN-D4": [-51.4, -41.2, -34.1], "ωB97M(2)": [-47.9, -38.4, -31.7], "CCSD(T)": [-45.8, -36.6, -30.2]}}, "CH3OH": {"fastest_at_400_°C": "CH3OH → CH3 + OH", "log10 of a ceiling on the calculated channels' forward rate per second at 200, 300 and 400 °C": {"ωB97M-V": [-27.2, -20.1, -15.0], "PBE0-D3(BJ)": [-26.3, -19.3, -14.4], "r²SCAN-D4": [-24.5, -17.9, -13.2], "ωB97M(2)": [-27.5, -20.3, -15.2], "CCSD(T)": [-26.8, -19.7, -14.8]}}}}, "simulated_growth": {"about": "Simulated every 25 °C. Growth is the metal's atoms a nm² in the last cycle, and counts from 0.15. It's unlimited, as in chemical vapour deposition, if it's over 30 or if a dose of the precursor by itself still deposits over a quarter as much after 200 to 1,900 s of it, on the shared steps, which lack any traps or routes that this cycle's add. That deposit may then still be changing, by tenfold or more. What one reactant deposits otherwise is named at about that share, and etching is a net loss of the metal. Such rates assume an endless supply of gas. Self-limited growth needn't be saturated, since the cycle may clear the residues that stop a reactant by itself. A window is where growth is self-limited, the metal's share of the deposit is within 9 at.% of the film's, the precursor doesn't go on depositing with its residues, and no foreign solid is named. One is named only if it's favoured at the end of every dose (in unlimited growth, of the precursor's), among the elements and the incomplete set of compounds, nearly all binary, that were calculated. The face also has to hold over one atom a nm² of each of its foreign elements, even if only in whole ligands, so a solid may be favoured within a window too. Of several, the one that gains most for each of its atoms is named, though another may be more stable. Where the cycles swing, and no solid passes that test in all of them, one that passes it in over half of them is named. Wherever growth passed those tests as self-limited, up to five cycles were also run with the precursor's dose 100 times as long, and likewise with that of any co-reactant with Al or Zn. The precursor's part of a deposit is its metal, and that co-reactant's is all the rest. Unless that part was then under 4.5 atoms a nm², or under 7.5 times the usual growth, whole runs followed with the dose 10 and 100 times as long, and one that swings gives its mean. A rise from one length to the next is steep if each usual dose's length adds over 0.15 atoms a nm², and over a quarter of the usual growth. Growth doesn't count as self-limited where that part passes 45 atoms a nm² (80 for the precursor on a metal, with a co-reactant of Si or B, or with one of Al or Zn where the precursor alone deposits under 0.15) with or after a steep rise, even if it then levels off. Where the hundredfold dose gave under 45, but over 13.5 and over 22.5 times the usual growth, a dose 1,000 times as long was run too, which counts only if its own rise is steep. All those runs start from the clean face, which a longer dose can poison sooner, so a rise can be missed. The amounts are given up to 400 °C, and not for the further runs. All four functionals put every checked deposition from a halide, a carbonyl or RuO4 too far uphill, by about half of its enthalpy's mean size, so a lack of growth, or etching, may be false even where they agree.", "doubt": "The precursor's carbon has no sink in the model's main runs, so any that stays shuts the face, and limits the growth by assumption. A lack of deposition by the precursor alone, or a window's upper end, is therefore no sign that it's stable. In the other limit, if its carbon can also become graphite with no barrier, which may be too easy, the precursor alone first goes on depositing at 575 °C in rev-vdW-DF2. Only bare C atoms and chains become graphite, so any other fragments can jam the face, and delay that by over 100 K. At 325 °C in RPBE the cycles don't settle, but swing, and their mean is given. Such swings need the model's uniform layer, and may not be real. Near or below the simulated amounts of O*, DFT's layers rebuild the face or react, so their saturation is unsure, and a real face may go on reacting. Whether rev-vdW-DF2 has a window rests on which adsorbates are assumed to crowd each other.", "rev-vdW-DF2": {"outcomes": {"50 to 275 °C": "no growth of Mo, with solid MoO2 favoured", "300 °C": "self-limited growth, with solid MoO2 favoured", "325 to 650 °C": "self-limited growth"}, "°C": [100, 150, 200, 250, 300, 350, 400], "Mo in a cycle": [0, 0, 0, 0.013, 0.69, 0.84, 0.61], "Mo from the precursor alone, with no sink for its carbon": [0, 0, 0, 0, 0, 0, 0], "Mo from the precursor alone, if its residues can form solids, and its carbon graphite, with no barrier": [0, 0, 0, 0, 0, 0, 0], "earlier_cycles_that_did_grow_where_the_last_doesn't,_if_ten_or_more": {"275 °C": 22}, "where_the_layer_swings_from_cycle_to_cycle_so_that_the_last_ones'_mean_is_given": "325 °C", "C left in broken ligands by its first dose": [0, 0, 0, 0, 0.03, 0.19, 1.0], "at_275_°C_where_the_cycles_give_no_growth": {"left_on_each_nm2": {"O*": 16, "N*": 8.7, "MoO(Cp)*": 0.13}}}, "r²SCAN+rVV10": {"outcomes": {"50 to 300 °C": "no growth of Mo, with solid MoO2 favoured", "325 to 350 °C": "self-limited growth, with solid MoO2 favoured", "375 °C": "self-limited growth, with solid Mo2C favoured", "400 °C": "self-limited growth, with solid MoO2 favoured", "425 to 650 °C": "self-limited growth"}, "°C": [100, 150, 200, 250, 300, 350, 400], "Mo in a cycle": [0, 0, 0, 0.026, 0.11, 0.56, 0.91], "Mo from the precursor alone, with no sink for its carbon": [0, 0, 0, 0, 0, 0, 0], "Mo from the precursor alone, if its residues can form solids, and its carbon graphite, with no barrier": [0, 0, 0, 0, 0, 0, 0], "where_the_layer_swings_from_cycle_to_cycle_so_that_the_last_ones'_mean_is_given": "375 °C", "C left in broken ligands by its first dose": [0, 0, 0, 0, 0.0051, 0.04, 0.24], "at_300_°C_where_the_cycles_give_no_growth": {"left_on_each_nm2": {"O*": 15, "N*": 5.8, "MoCpN(CO)2*": 0.9, "H*": 0.13}, "most_limiting_step": "MoCp(CO)2(NO)* → MoCp(CO)(NO)* + CO*, in the dose and purge of O2. Its barrier on the bare face is 0.54 eV. Made ten times faster both ways, it raises the growth a few cycles later from 0.11 to 0.49, the most of 36 tried that pile up no residue. Over the last 20 of 200 more cycles the mean growth is 0.28 with that haste, and 0.1 without."}}, "optB88-vdW": {"outcomes": {"50 to 275 °C": "no growth of Mo, with solid MoO2 favoured", "300 to 400 °C": "self-limited growth, with solid MoO2 favoured", "425 to 650 °C": "self-limited growth"}, "°C": [100, 150, 200, 250, 300, 350, 400], "Mo in a cycle": [0, 0, 0, 0, 0.78, 0.85, 0.7], "Mo from the precursor alone, with no sink for its carbon": [0, 0, 0, 0, 0, 0, 0], "Mo from the precursor alone, if its residues can form solids, and its carbon graphite, with no barrier": [0, 0, 0, 0, 0, 0, 0], "C left in broken ligands by its first dose": [0, 0, 0, 0, 0.039, 0.21, 0.89], "at_275_°C_where_the_cycles_give_no_growth": {"left_on_each_nm2": {"O*": 16, "N*": 6.3, "MoO(Cp)*": 0.62, "MoCpN(CO)*": 0.05}, "most_limiting_step": "NO* → N* + O*, in the dose and purge of CH3OH. Its barrier on the bare face is 0.00 eV. Made ten times faster both ways, it raises the growth a few cycles later from 0.053 to 0.095, the most of 27 tried that pile up no residue. Over the last 20 of 200 more cycles the mean growth is 0.12 with that haste, and 0.052 without."}}, "RPBE": {"outcomes": {"50 to 275 °C": "no growth of Mo, with solid Mo4O11 favoured", "300 °C": "self-limited growth, with solid Mo4O11 favoured", "325 to 650 °C": "self-limited growth"}, "°C": [100, 150, 200, 250, 300, 350, 400], "Mo in a cycle": [0, 0, 0, 0, 0.18, 0.96, 1.6], "Mo from the precursor alone, with no sink for its carbon": [0, 0, 0, 0, 0, 0, 0], "Mo from the precursor alone, if its residues can form solids, and its carbon graphite, with no barrier": [0, 0, 0, 0, 0, 0, 0], "earlier_cycles_that_did_grow_where_the_last_doesn't,_if_ten_or_more": {"275 °C": 12}, "where_the_layer_swings_from_cycle_to_cycle_so_that_the_last_ones'_mean_is_given": "325 °C", "C left in broken ligands by its first dose": [0, 0, 0, 0.0097, 0.096, 0.54, 2.1], "at_275_°C_where_the_cycles_give_no_growth": {"left_on_each_nm2": {"O*": 14, "N*": 6.8, "MoCpN(CO)*": 0.42}, "most_limiting_step": "The face is still slowly filling with C and O, of which the doses remove less than they bring."}}, "rev-vdW-DF2, if every adsorbate crowds every other": {"50 to 650 °C": "no growth of Mo, with solid MoO2 favoured"}}, "one_simulated_cycle": {"about": "Cycle 38 of rev-vdW-DF2's simulation at 375 °C, on each nm². Only the largest amounts are given.", "doses": [{"dose": "MoCp(CO)2(NO)", "gases_given_off_less_taken_up": {"CO(g)": 1.3, "MoCp(CO)2(NO)(g)": -0.68, "N2(g)": 0.34, "CO2(g)": 0.0069}, "left_after_its_purge": {"O*": 14, "C2*": 4.6, "C*": 0.64, "MoCpN(CO)*": 0.6, "N*": 0.6, "MoCpN(CO)2*": 0.073}}, {"dose": "O2", "gases_given_off_less_taken_up": {"O2(g)": -14, "CO2(g)": 14, "H2(g)": 1.5, "CO(g)": 0.027}, "left_after_its_purge": {"O*": 16, "N*": 1.2, "NO*": 0.11, "MoO(Cp)*": 0.091}}, {"dose": "CH3OH", "gases_given_off_less_taken_up": {"H2(g)": 3100, "CH3OH(g)": -1500, "CO(g)": 1500, "CO2(g)": 12, "HCHO(g)": 0.011}, "left_after_its_purge": {"O*": 14, "C2*": 4.6, "C*": 1.3, "N*": 1.3}}]}, "simulated_window_up_to_400_°C": {"rev-vdW-DF2": "325 to 400 °C", "r²SCAN+rVV10": "none", "optB88-vdW": "none", "RPBE": "325 to 400 °C", "agreement": "The functionals disagree on whether there is one.", "rev-vdW-DF2, if every adsorbate crowds every other": "none", "what the precursor's own deposition leaves of each window if its carbon can also become graphite with no barrier": {"rev-vdW-DF2": "325 to 400 °C", "RPBE": "325 to 400 °C"}, "caveat": "Within rev-vdW-DF2's window, a long dose of the precursor by itself favours solid C. It might go on decomposing on that solid, which the model can't show, so a real window may end far lower.", "solids_within_a_cycle": "At 375 °C rev-vdW-DF2 favours solid C after MoCp(CO)2(NO), by 1.08 eV an atom; and MoO2 after O2, by 1.53 eV an atom; and MoC after CH3OH, by 0.33 eV an atom. The model keeps such atoms on top, for another dose to remove, so a real film may be less pure, or that solid.", "self-limited growth, without the window's other conditions": {"rev-vdW-DF2": "300 to 400 °C", "r²SCAN+rVV10": "325 to 400 °C", "optB88-vdW": "300 to 400 °C", "RPBE": "300 to 400 °C"}}}